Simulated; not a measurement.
{"formula": "NaPb2NpBr8", "space_group": "P2/m", "property": "Bader charges", "method": {"name": "r²SCAN+U (U = 1 eV on Np), with Bader's analysis of the density", "program": "our DFT code", "known_error": "In our tests on over 100 crystals, our DFT code's and VASP's mean charges of an element differed by 0.01 e in the median, and by about 0.3 e at most, in perchlorates, where our DFT code's match a calculation with all the electrons."}, "notes": ["Sites are numbered by element in the order of the structure's list, and are given only where an element's atoms differ by 0.05 e or more.", "A Bader charge is not an oxidation state: in a salt it's usually smaller, and in an alloy it also counts how the atoms share the space.", "Our own script averages the atoms' charges, and gives any maximum of the density on a bond between two like atoms of a non-metal or metalloid to those atoms.", "The values leave out spin–orbit coupling.", "The remaining notes are on the crystal's structure and ground state.", "The ground state's moments on neptunium are the spins alone, without the orbital moments that spin–orbit coupling brings. The real moments on neptunium, and their order, may be quite different, or they may vanish.", "With spin–orbit coupling a gap in r²SCAN+U is usually too narrow, so it needn't be nearer the real one than the gap without.", "r²SCAN+U can choose the wrong magnetic order, or give one to a crystal that really has none."], "caution": "The crystal's structure or ground state is in some doubt; see the notes after the results.", "values": {"mean_charges_e": {"Na": 0.89, "Pb": 1.23, "Np": 2.01, "Br": -0.67}, "charges_of_unlike_sites_e": {"Br1": -0.63, "Br2": -0.67, "Br3": -0.69}, "mean_basin_volumes_Å3": {"Na": 10.2, "Pb": 25.8, "Np": 22.4, "Br": 42.4}}, "structure": {"cell": {"a": 6.838, "b": 8.895, "c": 7.107, "beta": 90.44}, "sites": [["Na", "1a", 0, 0, 0], ["Pb", "2l", 0.5, 0.2402, 0.5], ["Np", "1b", 0, 0.5, 0], ["Br", "2m", 0.2554, 0, 0.6571], ["Br", "2n", 0.2415, 0.5, 0.6635], ["Br", "4o", 0.2413, 0.2569, 0.1483]], "relaxed_in": "r²SCAN+U (U = 1 eV on Np)", "starting_structure": "a calculated one from the Alexandria database"}, "ground_state": {"method": "r²SCAN+U", "program": "our DFT code", "energy_above_hull_meV_per_atom": 32, "magnetic_order": "ferromagnetic", "kind_of_order_is_decided_in_this_method": false}, "notes_on_the_results": {"notes": ["The remaining notes are on the crystal's structure and ground state.", "The magnetic order is undecided, since the lowest states are too close to rank with confidence."]}, "run_times": {"this_property": ["Our DFT code, r²SCAN+U single point with Bader charges (12 atoms, 96 k-points, spin-polarised): 55 s on 16 vCPUs (Intel Xeon)."]}}